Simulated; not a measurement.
{"formula": "MgGa2VO6", "space_group": "P1", "property": "relaxed structure and formation energy", "method": {"name": "r²SCAN+U (U = 1 eV on V)", "program": "dft", "known_error": "On oxides and halides with a U in our tests, it missed measured formation enthalpies by 0.03 eV per atom and volumes by 1% on average. Its competing phases and elements may have used one too. Put on one zero, their energies agreed within 0.13 meV per atom in nine of ten, but about one magnetic run in fifty ended in another state."}, "notes": ["A learned potential took the relaxation's first steps, and DFT finished it. No distortion of lower symmetry was looked for, except any that an order of spins or orbitals brings, so the crystal may be unstable against one.", "The hull is built from a list of measured and predicted phases of these elements, in the same method. Most of those were relaxed by a learned potential and then loosely by DFT, which in a few left the potential's cell as it was.", "The energies of the metals with a U, and of O₂, F₂ and Cl₂, each have a shift that is fitted to measured formation enthalpies.", "A label such as Ga1 counts that element's sites, in the structure's order.", "The formation energy is relative to hcp Mg, α-Ga, V's fitted energy and O₂'s fitted energy.", "Our list of phases has no other structure of this formula, so none was compared.", "In our tests on six oxides and oxyhalides of Ti or V with one d electron, the gap in r²SCAN with a U was 0.1 to 0.7 eV too narrow in three, but about 0.8 too wide in the three whose measured gaps are only 0.1 to 0.2 eV.", "r²SCAN+U can choose the wrong magnetic order, or give one to a crystal that really has none.", "A U can give moments to a compound with one d electron that really has none, as it does the metal SrVO₃, and VO₂, whose ions really pair."], "caution": "Some of these results are doubtful; see the notes after them.", "structure": {"cell": {"a": 4.941, "b": 5.034, "c": 5.33, "alpha": 62.17, "beta": 89.59, "gamma": 60.98}, "sites": [["Mg", "1a", 0, 0, 0], ["Ga", "1a", 0.2962, 0.4176, 0.8699], ["Ga", "1a", 0.7804, 0.4417, 0.359], ["V", "1a", 0.496, 0.0052, 0.4866], ["O", "1a", 0.1, 0.4988, 0.1861], ["O", "1a", 0.2354, 0.8952, 0.6829], ["O", "1a", 0.4109, 0.912, 0.1849], ["O", "1a", 0.5957, 0.2131, 0.6777], ["O", "1a", 0.6891, 0.2236, 0.1905], ["O", "1a", 0.8955, 0.5395, 0.6672]], "relaxed_in": "r²SCAN+U (U = 1 eV on V)", "before_relaxation": {"source": "a calculated one from the Alexandria database", "space_group": "P1", "cell": {"a": 5.016, "b": 5.111, "c": 5.41, "alpha": 62.1, "beta": 89.42, "gamma": 60.88}, "sites": [["Mg", "1a", 0, 0, 0], ["Ga", "1a", 0.2928, 0.4216, 0.8654], ["Ga", "1a", 0.7803, 0.4415, 0.3595], ["V", "1a", 0.4956, 0.0078, 0.4839], ["O", "1a", 0.1001, 0.4985, 0.1875], ["O", "1a", 0.2341, 0.8937, 0.686], ["O", "1a", 0.4101, 0.9111, 0.1866], ["O", "1a", 0.5957, 0.2115, 0.6804], ["O", "1a", 0.6908, 0.22, 0.1943], ["O", "1a", 0.8942, 0.5368, 0.6699]]}}, "values": {"formation_energy_eV_per_atom": -2.411, "energy_above_hull_meV_per_atom": 63, "band_gap_eV": 1.32, "gap_is_direct": false, "least_direct_gap_eV": 1.39, "density_g_per_cm3": 5.25, "volume_Å3_per_atom": 9.83, "magnetic_order": "ferromagnetic", "kind_of_order_is_decided_in_this_method": false, "net_moment_μB_per_formula_unit": 1.0, "dimensions_of_bonding": 3, "is_polar": true, "nearest_neighbours_Å": {"V–O": 1.79, "Ga–O": 1.89, "Mg–O": 2.01}, "neighbours": {"Mg": "6 O at 2.01 to 2.22 Å [MgO₆ octahedron, uneven bonds, angles 77 to 106°]", "Ga1 and Ga2": "6 O at 1.89 to 2.29 Å", "V": "6 O at 1.79 to 2.04 Å [VO₆ octahedron, uneven bonds, angles 78 to 101°]", "O1, O3, O4, O5 and O6": "2 Ga at 1.89 to 2.07 Å, 1 Mg at 2.01 to 2.22 Å and 1 V at 1.94 to 2.04 Å", "O2": "1 V at 1.79 Å, 2 Ga at 1.98 and 2.29 Å and 1 Mg at 2.17 Å"}, "shortest_distances_of_other_pairs_Å": {"Ga–V": 2.79, "Mg–Ga": 2.9, "Mg–V": 3.58, "Ga–Ga": 3.61}, "lowest_mixture_of_other_formulas": [{"formula": "MgGa2O4", "space_group": "P4_122", "share_of_atoms": 0.7, "formation_energy_eV_per_atom": -2.477, "structure_is_from": "OQMD"}, {"formula": "VO2", "space_group": "P2_1/c", "share_of_atoms": 0.3, "formation_energy_eV_per_atom": -2.465, "structure_is_from": "our own calculations"}], "energy_above_that_mixture_meV_per_atom": 63}, "notes_on_the_results": {"notes": ["Through its 6 O, Mg shares a face with 1 Ga, edges with 3 Ga, and corners with 3 Ga and 6 V. Through its 6 O, Ga1 shares a face with 1 V, edges with 3 Mg, and corners with 6 Ga (Ga–O–Ga 128 to 136°) and 3 V. Through its 6 O, Ga2 shares a face with 1 Mg, edges with 3 V, and corners with 3 Mg and 6 Ga (Ga–O–Ga 128 to 136°). Through its 6 O, V shares a face with 1 Ga, edges with 3 Ga, and corners with 6 Mg and 3 Ga.", "The magnetic order is undecided, since the lowest states are too close to rank with confidence.", "The gap depends on the order: in r²SCAN+U and on the same k-points, another state, with opposed spins and no net moment, has a gap that is 0.12 eV wider.", "Occupations of the d shells' natural orbitals, out of 1 for each spin, with U = 1 eV on V: V, majority 0.99, 0.37, 0.30, 0.22, 0.20 and minority 0.32, 0.29, 0.17, 0.16, 0.10.", "The electrons with a U may settle in several states, and this is the lowest that a search found in this cell.", "The band gap is indirect, from a point near k = (0.02, 0.23, −0.27) to the zone-boundary point k = (0.5, 0.5, 0). Both edges of the gap belong to the majority spin. The least direct gap within one spin lies at a point near k = (0.56, 0.33, 0.2). Here k is in the reciprocal axes of the conventional cell."]}, "run_times": {"relaxation_and_ground_state": ["The learned potential PET-OMat, first guess at the structure, which DFT may not use (10 atoms): 10 s on 4 vCPUs (AMD EPYC).", "r²SCAN+U single point, 14 runs (10 atoms): from 11 s (48 k-points, spin-polarised, light settings) to 33 s (5×5×5 k-mesh, spin-polarised) on 4 vCPUs (AMD EPYC), summing to 5.2 min.", "r²SCAN+U single point, 10 runs (spin-polarised): from 12 s (20 atoms, 60 k-points, light settings) to 1.9 min (40 atoms, 96 k-points) on 16 vCPUs (AMD EPYC), summing to 4.4 min.", "r²SCAN+U search for the lowest filling of the orbitals, 2 runs (10 atoms, 3×3×3 k-mesh, spin-polarised, light settings): 12 to 24 s each on 4 vCPUs (AMD EPYC).", "r²SCAN+U relaxation, 3 runs (10 atoms, spin-polarised): from 16 s (5×5×5 k-mesh, 9 steps) to 36 s (448 k-points, 2 steps) on 16 vCPUs (AMD EPYC), summing to 80 s.", "r²SCAN+U single point with band energies, 3 runs (10 atoms, 384 k-points, spin-polarised): from 18 s (bands at 30 k-points) to 32 s (bands at 322 k-points) on 16 vCPUs (AMD EPYC), summing to 70 s.", "Together these used 2.2 vCPU-hours."]}}